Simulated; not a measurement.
{"material": "amorphous Hf₈₃Sr₁₇ oxynitride with 43% N", "family": "amorphous high-κ oxides", "design": {"base": "Hf", "second": "Sr", "second_percent": 17, "third": null, "third_percent": 0, "fourth": null, "fourth_percent": 0, "nitrogen": 43}, "nominal_atomic_percent": {"Hf": 33.12, "N": 25.84, "O": 34.26, "Sr": 6.78}, "method": "One cell of this glass, which learned potentials quenched from the melt and DFT then relaxed. One cell's values scatter about the glass's. Springs kept the hot anions from pairing. So fast a quench leaves more disorder than a real glass has, and the composition may really crystallise or unmix. VASP then calculated the cells in r²SCAN+rVV10 at one k-point, without spin. A cell counts as relaxed if no force is over 0.15 eV/Å. A learned potential proposes how the ions follow a strain or a field, and directions in which it slides are pinned. That can leave one cell's modulus a fifth too high. The moduli are Voigt's averages, an upper bound. Neighbours are counted within 1.32 times the cation's usual distance to its three nearest anions, and their means are over the cations. The mean bond length averages each kind of bond's median. The formation energy is from the elements' crystals and molecules, whose runs had their own cutoff and k-meshes, with no correction. The electrons' responses are plain r²SCAN's. The spectrum is of independent electrons on a finer mesh, with the empty bands raised by HSE06's shift. Tauc's line is fitted where α is 30,000 to 200,000 per cm, and no gap is given where it ends well below the cells' lowest transitions. The index is at 633 nm, from ε∞ in a finite field, with that spectrum's dispersion.", "check_against_measurements": {"summary": "Against measurements on dense films and bulk glasses of oxides and oxynitrides, this method's mean error, and its root-mean-square error in a change, were: density 1% low and 5% (45 cases); Young's modulus 18% low and 21% (29 cases); index 1% high and 3% (34 cases); dielectric constant κ 3% low and 37% (76 cases); Tauc gap 13% low and 23% (31 cases, and 1 with no value). Over amorphous materials of all sorts, they were 1% high and 2% for 50 bond lengths, and 1% high and 13% for 53 coordination numbers. No formation energy or thermal conductivity was compared.", "properties": {"density": {"bar": "met", "least_change_taken_as_resolved": "12%"}, "Young's modulus": {"bar": "missed, with an error in a change of 21% (23% among films), against a bar of 11% and 64% for predicting no change", "least_change_taken_as_resolved": "26%"}, "refractive index": {"bar": "missed, with an error in a change of 4.1% among films, against a bar of 3.5% and 19% for predicting no change", "least_change_taken_as_resolved": "7%"}, "dielectric constant κ": {"bar": "missed, with an error in a change of 37% (45% among films), against a bar of 15% and 90% for predicting no change", "least_change_taken_as_resolved": "57%"}, "Tauc gap": {"bar": "missed, with an error in a change of 23%, against a bar of 9% and 39% for predicting no change", "least_change_taken_as_resolved": "26%"}, "mean bond length": {"bar": "missed, with an error in a change of 2.7% among films, against a bar of 2% and 22% for predicting no change", "least_change_taken_as_resolved": "4%"}, "mean coordination number": {"bar": "missed, with an error in a change of 13% (15% among films), against a bar of 10% and 69% for predicting no change", "least_change_taken_as_resolved": "17%"}}}, "atoms_in_the_cell": {"Hf": 34, "N": 26, "O": 35, "Sr": 6}, "density_g_per_cm3": 8.765, "youngs_modulus_gpa": 137.983, "mean_coordination": 5.775, "mean_bond_length_angstrom": 2.202, "formation_energy_ev_per_atom": -2.802, "static_dielectric_constant": 18.724, "refractive_index": 2.287, "tauc_gap_ev": 3.714, "bulk_modulus_gpa": 125.494, "shear_modulus_gpa": 52.396, "electronic_dielectric_constant": 4.951, "hse06_gap_between_levels_at_gamma_ev": 3.698, "failures": [], "structure_from_the_learned_potential": {"cubic_cell_side_angstrom": 11.263, "positions_angstrom": {"Hf": [[11.029, 4.821, 1.614], [6.613, 7.931, 1.034], [7.092, 8.549, 4.897], [6.506, 2.609, 4.716], [2.538, 3.796, 0.453], [8.58, 2.802, 2.337], [4.701, 9.4, 10.354], [8.316, 4.976, 10.466], [0.792, 1.584, 6.472], [5.15, 5.027, 2.903], [6.466, 4.022, 8.238], [3.894, 1.478, 9.211], [2.568, 0.058, 1.197], [1.161, 2.032, 3.106], [10.671, 0.463, 1.0], [3.06, 4.364, 7.917], [10.73, 7.092, 4.624], [4.803, 2.169, 1.786], [1.453, 7.433, 7.156], [2.215, 5.005, 4.426], [10.101, 7.898, 11.051], [9.2, 0.432, 4.34], [9.839, 1.796, 8.784], [4.975, 5.632, 10.694], [5.758, 7.062, 7.522], [3.62, 2.345, 5.458], [1.192, 10.225, 4.436], [0.785, 5.895, 10.058], [9.226, 9.09, 2.54], [8.405, 5.974, 2.75], [8.989, 7.143, 8.123], [3.745, 7.686, 4.952], [4.243, 10.85, 4.32], [6.702, 10.987, 1.877]], "N": [[1.499, 6.73, 5.175], [4.695, 0.101, 2.391], [8.941, 4.554, 1.15], [10.656, 2.366, 2.133], [4.696, 3.14, 3.698], [4.771, 7.642, 0.131], [8.926, 11.209, 2.349], [10.993, 0.394, 5.23], [9.896, 6.092, 9.727], [7.45, 5.828, 8.095], [3.432, 4.396, 5.967], [2.932, 9.237, 3.895], [8.72, 7.559, 4.124], [4.542, 4.311, 1.086], [10.33, 5.409, 3.557], [1.03, 11.257, 2.523], [6.886, 1.862, 1.656], [8.506, 2.264, 4.368], [6.982, 9.22, 2.814], [0.274, 6.668, 0.688], [2.493, 0.666, 4.92], [3.649, 6.198, 3.506], [2.67, 2.084, 1.644], [4.8, 5.349, 8.534], [8.723, 7.576, 1.24], [5.297, 1.132, 5.493]], "O": [[0.593, 4.071, 11.075], [3.797, 10.769, 8.935], [8.475, 3.354, 9.069], [0.937, 7.794, 9.173], [0.153, 0.56, 8.137], [2.778, 5.712, 10.793], [1.131, 0.488, 11.109], [6.411, 6.555, 2.447], [10.471, 9.634, 0.782], [5.738, 6.992, 5.459], [0.919, 9.251, 6.44], [4.584, 1.2, 11.065], [6.412, 10.008, 0.109], [2.922, 9.656, 0.08], [1.323, 3.063, 4.913], [2.74, 2.188, 7.431], [9.393, 8.747, 9.272], [5.592, 2.019, 8.449], [3.009, 3.216, 9.799], [1.605, 4.346, 2.437], [5.541, 8.642, 8.712], [6.887, 3.63, 6.316], [8.471, 0.625, 8.134], [9.618, 1.267, 10.732], [6.402, 4.021, 10.319], [10.718, 2.87, 7.202], [5.229, 9.448, 5.397], [1.44, 5.455, 8.076], [3.461, 7.564, 6.999], [6.956, 6.421, 10.879], [10.355, 6.904, 6.649], [11.004, 8.873, 3.653], [8.095, 10.366, 5.331], [7.261, 4.344, 3.422], [7.587, 8.295, 6.95]], "Sr": [[6.3, 10.863, 7.262], [7.101, 1.563, 10.395], [2.569, 7.593, 1.489], [1.406, 10.146, 9.361], [9.87, 10.08, 7.158], [9.27, 4.211, 5.923]]}}, "structure_relaxed_by_dft": {"cubic_cell_side_angstrom": 11.252, "positions_angstrom": {"Hf": [[11.005, 4.792, 1.612], [6.587, 7.919, 1.055], [7.082, 8.506, 4.891], [6.508, 2.645, 4.71], [2.518, 3.788, 0.438], [8.566, 2.772, 2.315], [4.701, 9.387, 10.34], [8.292, 4.966, 10.46], [0.802, 1.595, 6.482], [5.133, 5.049, 2.898], [6.46, 4.013, 8.233], [3.896, 1.468, 9.192], [2.575, 0.035, 1.219], [1.17, 2.071, 3.08], [10.676, 0.467, 0.998], [3.044, 4.357, 7.912], [10.73, 7.092, 4.631], [4.806, 2.188, 1.768], [1.448, 7.415, 7.162], [2.182, 4.999, 4.42], [10.085, 7.9, 11.046], [9.195, 0.434, 4.361], [9.839, 1.8, 8.779], [4.954, 5.611, 10.673], [5.752, 7.048, 7.514], [3.624, 2.33, 5.443], [1.192, 10.227, 4.433], [0.769, 5.887, 10.041], [9.227, 9.093, 2.551], [8.389, 5.96, 2.749], [8.985, 7.138, 8.122], [3.723, 7.669, 4.955], [4.256, 10.817, 4.31], [6.687, 10.986, 1.865]], "N": [[1.522, 6.753, 5.165], [4.693, 0.117, 2.378], [8.933, 4.549, 1.158], [10.659, 2.389, 2.099], [4.681, 3.16, 3.688], [4.754, 7.63, 0.129], [8.929, 11.224, 2.373], [10.99, 0.388, 5.25], [9.872, 6.097, 9.728], [7.438, 5.83, 8.141], [3.404, 4.398, 5.96], [2.933, 9.23, 3.866], [8.732, 7.545, 4.114], [4.524, 4.316, 1.085], [10.347, 5.398, 3.565], [1.014, 0.02, 2.523], [6.874, 1.866, 1.613], [8.497, 2.273, 4.368], [6.989, 9.234, 2.823], [0.275, 6.654, 0.694], [2.511, 0.659, 4.903], [3.61, 6.201, 3.492], [2.677, 2.067, 1.596], [4.797, 5.329, 8.513], [8.698, 7.571, 1.246], [5.311, 1.13, 5.458]], "O": [[0.585, 4.067, 11.044], [3.806, 10.752, 8.9], [8.462, 3.351, 9.055], [0.924, 7.794, 9.17], [0.154, 0.567, 8.142], [2.775, 5.699, 10.748], [1.137, 0.465, 11.098], [6.405, 6.595, 2.524], [10.448, 9.624, 0.805], [5.722, 6.955, 5.45], [0.915, 9.241, 6.444], [4.604, 1.191, 11.032], [6.396, 9.98, 0.121], [2.918, 9.642, 0.065], [1.333, 3.051, 4.911], [2.743, 2.182, 7.417], [9.379, 8.75, 9.273], [5.596, 2.008, 8.419], [3.008, 3.202, 9.781], [1.601, 4.286, 2.428], [5.543, 8.622, 8.705], [6.88, 3.681, 6.295], [8.465, 0.633, 8.118], [9.604, 1.282, 10.728], [6.386, 4.001, 10.311], [10.717, 2.882, 7.202], [5.226, 9.417, 5.393], [1.423, 5.451, 8.066], [3.453, 7.555, 7.015], [6.919, 6.379, 10.928], [10.363, 6.879, 6.649], [10.998, 8.885, 3.656], [8.097, 10.335, 5.324], [7.249, 4.328, 3.391], [7.578, 8.269, 6.938]], "Sr": [[6.282, 10.832, 7.252], [7.101, 1.538, 10.354], [2.553, 7.592, 1.49], [1.427, 10.137, 9.328], [9.853, 10.063, 7.163], [9.272, 4.228, 5.926]]}}, "run_times": ["melt and quench on the learned potential PET-MAD-S 1.6 (with VASP's single points, to correct its pressure), 6 runs (100 to 103 atoms): 8,200 to 9,541 s each on 4 vCPUs (AMD EPYC).", "r²SCAN+rVV10 relaxation in VASP, 6 runs (100 to 103 atoms): 326 to 2,288 s each on 16 vCPUs (AMD EPYC, Intel Xeon).", "r²SCAN response to a field in VASP, 4 runs (100 to 101 atoms): 987 to 2,360 s each on 16 vCPUs (AMD EPYC, Intel Xeon).", "r²SCAN+rVV10 force constants in VASP, 4 runs (100 to 101 atoms): 622 to 1,404 s each on 16 vCPUs (AMD EPYC, Intel Xeon).", "r²SCAN+rVV10 elastic constants in VASP, 6 runs (100 to 103 atoms): 820 to 1,766 s each on 16 vCPUs (AMD EPYC, Intel Xeon).", "HSE06 levels in VASP, 4 runs (100 to 101 atoms): 348 to 771 s each on 16 vCPUs (AMD EPYC).", "r²SCAN optical spectrum in VASP, 4 runs (100 to 101 atoms): 679 to 1,123 s each on 16 vCPUs (AMD EPYC, Intel Xeon)."]}